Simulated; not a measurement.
{"fragment": "CH2CC", "formula": "C3H2", "face": "ε-TaN(10-11)", "about": "Part of a network of reactions for the thermal atomic layer deposition of TaN on itself. The slab was cut from the crystal at rev-vdW-DF2's lattice (a = 5.210, c = 2.913 Å), and is 9.2 Å thick, with its lowest 58% of atoms held and N outermost. In rev-vdW-DF2 it had the lowest surface energy of 12 endings with the film's own formula, of 4 low-index faces that aren't polar, each in its smallest cell. In rev-vdW-DF2's tests of this slab with Cl, CO and an adatom, a finer k-mesh than the energies' moved an energy of adsorption by up to 0.02 eV (0.7%), a wider cell (where the site was the same) by 0.006 eV (0.3%), and more held layers by 0.03 eV (1.1%), where the percentages are of those energies' mean size. Vibrations are taken on a rigid slab, so by the reduced mass the stretch of a bond to one of its N, other than H's, can be a quarter or more too low. The film is taken to be this form of the crystal, though it may grow in another, or be amorphous.", "method": "Plane-wave PAW DFT. rev-vdW-DF2 made the structures and vibrations, from starts that learned potentials proposed, and r²SCAN+rVV10, optB88-vdW and RPBE are single points on those structures. optB88-vdW is close kin to rev-vdW-DF2, so their agreement shows little, and RPBE has no dispersion, so it binds large fragments too weakly. A star marks what is adsorbed. Each fragment is alone in its cell on a clean face, where a film that grows is crowded and rough. Energies are electronic, with no zero-point energy unless they say so. The slab is Ta48N48, with its lowest 56 atoms held, in a cell of 1.12 nm² by 25 Å, with a dipole correction. Its k-mesh is 2×2 shifted for structures and 3×3 shifted for energies, which are extrapolated from a Gaussian smearing of 0.2 eV. Each energy had a search for lower electronic states. rev-vdW-DF2's also tested for a magnet, and the other methods have spin only where it found one. Free molecules and solids were relaxed in rev-vdW-DF2 too, in cells and meshes of their own, and each method has one cutoff for them and the slab. Atoms count as bonded within 1.22 times the sum of their covalent radii plus 0.1 Å, and hollows of different stacking aren't told apart. Wavenumbers are with the slab held still, so by the reduced mass the stretch of a bond to one of its atoms is too low, by up to about half where that atom is much the lighter.", "search": "The learned potential PET-MAD relaxed 112 starts, which were made by docking it at random sites. It then tried 64 changes to the lowest. Another learned potential relaxed 144 more starts. DFT relaxed 2 of the proposed structures.", "known_errors": ["Against 9 binding energies of H, O and small molecules on Ru, Rh and Ir, derived from measurements, the mean absolute error was 0.33 eV (29% of the mean size) in rev-vdW-DF2, 0.49 (43%) in r²SCAN+rVV10, 0.33 (29%) in optB88-vdW and 0.29 (25%) in RPBE. In rev-vdW-DF2, all of them were too strong. RPBE's error is mostly that of NH₃ and two alkanes, which it binds too weakly or not at all. In rev-vdW-DF2, 7 differences between them of over 0.2 eV (0.61 on average) were 25% off, and 100% had the right sign. So rev-vdW-DF2 missed our pass mark (0.2 eV and 25%, with differences under 50% off and 85% right in sign). Trends between faces are barely tested. No measured case had a halogen, a precursor or a large ligand, or was on Mo or a compound.", "A random 75 early fragments were searched again, about three times as hard and from another seed. In rev-vdW-DF2 that found a state over 0.1 eV lower (3% of a mean formation energy) in 6 of them, by at most 0.8 eV. The larger ones among them had had about 50 to 65 starts on PET-MAD, where later ones have 112."], "first_starts_that_became_something_else_on_PET-MAD": {"cyclo[CCCH2]*": 1}, "formation_energy_eV": {"reaction": "3 CH4(g) → CH2CC* + 5 H2(g)", "rev-vdW-DF2": 2.44, "r²SCAN+rVV10": 2.75, "optB88-vdW": 2.35, "RPBE": 3.39, "range": "1.04 eV, 38% of their mean size (0.40 eV without RPBE)", "signs": "agree"}, "in_rev-vdW-DF2": {"bonded": "C to 3 Ta; C to 2 Ta; C to 1 Ta", "bonds_to_the_slab_Å": {"C1–Ta(s)": [2.08, 2.41, 2.58], "C2–Ta(s)": [2.22, 2.64], "C3–Ta(s)": [2.29]}, "own_bonds_Å": {"C1–C2": 1.36, "C2–C3": 1.43, "C3–H4": 1.1, "C3–H5": 1.1}, "bader_charge_e": -1.46, "bader_charges_e": {"C1": -0.82, "C2": -0.45, "C3": -0.27, "H4": 0.04, "H5": 0.04}, "work_function_eV": {"clean": 4.28, "with_it": 4.54}, "d_band_centre_of_the_bonded_atoms_when_clean_eV": 0.9, "largest_move_of_a_slab_atom_Å": 0.2, "wavenumbers_cm-1": "217 270 284 347 376 469 554 617 825 954 1021 1375 1495 2967 3046", "poses_and_their_eV_above_it_on_the_structures_mesh": [["C to 3 Ta; C to 2 Ta; C to 1 Ta", 0.0], ["C to 3 Ta; C to 2 Ta; C to 1 Ta", 0.16]], "structure_Å": "C1 0.00 0.00 0.68; C2 -0.49 -1.23 0.98; C3 -0.27 -2.49 1.61; H4 -1.19 -3.03 1.88; H5 0.53 -2.55 2.36; Ta(s) 1.56 -0.78 -1.22; Ta(s) -1.83 -0.73 -0.71; Ta(s) 0.24 1.72 -0.47; Ta(s) 0.26 -3.32 -0.45"}, "run_times": ["a search for a fragment's poses with the learned potential PET-MAD (101 atoms): 397 s on 16 vCPUs (AMD EPYC).", "relaxations with a learned potential, and not DFT (101 atoms): 8 s on one shared H100.", "rev-vdW-DF2 relaxation of a slab, 3 runs (96 to 101 atoms): 72 to 235 s each on 16 vCPUs (AMD EPYC, Intel Xeon).", "rev-vdW-DF2 single point on a slab, with a search for lower electronic states, 3 runs (96 to 101 atoms): 51 to 1,028 s each on 16 vCPUs (AMD EPYC, Intel Xeon).", "r²SCAN+rVV10 single point on a slab, with a search for lower electronic states, 2 runs (96 to 101 atoms): 474 to 514 s each on 16 vCPUs (Intel Xeon).", "optB88-vdW single point on a slab, with a search for lower electronic states, 2 runs (96 to 101 atoms): 78 to 118 s each on 16 vCPUs (AMD EPYC).", "RPBE single point on a slab, with a search for lower electronic states, 2 runs (96 to 101 atoms): 153 to 161 s each on 16 vCPUs (AMD EPYC, Intel Xeon).", "rev-vdW-DF2 force constants of an adsorbate by finite differences in the DFT code (101 atoms): 914 s on 16 vCPUs (AMD EPYC)."]}